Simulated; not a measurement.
{"formula": "PrNpO2I2", "space_group": "P4mm", "property": "band gap", "method": {"name": "HSE06, without phonons or spin–orbit coupling", "program": "our DFT code", "known_error": "We have no test on such magnets, and in our tests on four magnetic dioxides of actinides HSE06 missed the measured gap by 0.3 eV on average."}, "notes": ["Whether the gap is direct is judged in the zone of the magnetic cell, which is twice as large as the crystal's primitive cell and folds its bands.", "Real 4f levels can lie within the gap, and absorb light below it.", "HSE06 with spin–orbit coupling isn't set up here for magnets.", "Spin–orbit coupling, which is left out, splits a partly filled f shell, and may change this gap markedly.", "The remaining notes are on the crystal's structure and ground state.", "Pr is calculated as trivalent, with its 4f electrons held in the core, so their moment and levels are left out. Its PAW file is pslibrary's, regenerated with an added f projector that was set by agreement with VASP.", "Pr's filled 4f level can really lie above the anions' bands, and narrow the gap greatly. Pr₂O₃'s measured optical gap is 3.9 eV (quoted by Boust et al., arXiv:2110.00400), while in our test HSE06 gave 5.3 with Pr's 4f shell frozen.", "A partly filled 5f shell has several states in r²SCAN, and a calculation can end in one that is up to 0.1 eV per atom above the lowest, with another gap and another ranking of the magnetic orders.", "The ground state's moments on neptunium are the spins alone, without the orbital moments that spin–orbit coupling brings. The real moments on neptunium, and their order, may be quite different, or they may vanish.", "r²SCAN puts the filled 5f levels of neptunium too high and the empty ones too low, so the real gap may be much wider than r²SCAN's, as it was by 1.5 to 2 eV in our tests of three dioxides.", "r²SCAN+rVV10 can choose the wrong magnetic order, or give one to a crystal that really has none."], "caution": "Some of these results are doubtful; see the notes after them.", "values": {"band_gap_eV": 3.0, "gap_type": "indirect", "least_direct_gap_eV": 3.1, "band_gap_with_spin_orbit_eV": null}, "structure": {"cell": {"a": 4.07, "c": 9.168}, "sites": [["Pr", "1a", 0, 0, 0], ["Np", "1b", 0.5, 0.5, 0.2616], ["O", "2c", 0.5, 0, 0.1313], ["I", "1a", 0, 0, 0.4579], ["I", "1b", 0.5, 0.5, 0.7957]], "relaxed_in": "r²SCAN+rVV10", "starting_structure": "a calculated one from the Open Quantum Materials Database"}, "ground_state": {"method": "r²SCAN+rVV10", "program": "our DFT code", "energy_above_hull_meV_per_atom": 28, "band_gap_eV": 1.37, "magnetic_order_without_4f_moments": "antiferromagnetic"}, "notes_on_the_results": {"notes": ["HSE06's state is the lower of two that were found with the d or f orbitals filled differently, by 8 meV per atom."]}, "run_times": {"this_property": ["Our DFT code, HSE06 single point with band energies, 2 runs (12 atoms, 32 k-points, bands at 2 k-points, spin-polarised): 7.3 to 42 min each on 16 vCPUs (Intel Xeon).", "Our DFT code, PBEsol+U single point, 3 runs (12 atoms, 9 k-points, spin-polarised): 15 to 74 s each on 4 vCPUs (Intel Xeon), summing to 1.9 min.", "Our DFT code, PBEsol+U search for the lowest filling of the orbitals (12 atoms, 9 k-points, spin-polarised, light settings): 3.0 min on 4 vCPUs (Intel Xeon).", "Together these used 13 vCPU-hours."]}}